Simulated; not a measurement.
{"material": "amorphous SiO₂/largely crystalline HfO₂ with an oxide layer of 50% W and 50% Yb, at 10.9×10¹⁴ cations/cm²", "family": "thinner and thicker dipole layers between amorphous silica and largely crystalline hafnia", "design": {"dopant": "Yb", "codopant": "W", "share": 50, "cations": 12}, "added_cations_1e14_per_cm2": {"W": 5.44, "Yb": 5.44}, "method": "Learned potentials made this structure. NEP89 quenched the two films, and PET-MAD relaxed them, and then, with every mass set to 25 u, melted the middle of the stack at 5000 K, held it at 3200 K for 4.5 ps, cooled it to 1400 K in 9 ps and then to 100 K, and relaxed it. r²SCAN in VASP at 420 eV (PAW, Γ point, dipole correction) then relaxed it for up to 12 steps, towards 0.12 eV/Å. Atoms tagged 0 stayed where the potentials put them, and those tagged 2 moved as one body. A threshold shift is the vacuum step of a blank, which is the same stack with a layer of HfO₂, less this stack's. The learned potential is poor for open 4f shells, so it melted Lu in place of Yb, and only the DFT relaxation tells the two apart. There Yb is trivalent, with its 4f electrons held in the core, so their levels are left out of the gap. Our DFT code has no PAW file of Eu, Gd or Yb with 4f in the core, so VASP calculated these cells. The undoped ones are our DFT code's. The blank's layer has as many cations as this one. What HSE06 adds to the blank is taken from a blank with eight. No cell was tested for whether bonds still join the silica to the hafnia.", "check_against_measurements": "At this dose the method failed its check. With La, Al and Y, mean shifts from the blank were 0.37 V off, where predicting no shift gives 0.29, though the three came out in the measured order. From the stack with no layer, which wasn't the check's zero, they were 0.20 V off. The measured values were interpolated or scaled from other doses, and the other elements and quantities are unchecked at this one. No measured shift was compared for W. No measured shift was compared for Yb.", "limits": "There is no silicon channel, gate metal or fixed charge, and the layer was put at the interface by hand. The potentials have no explicit long-range electrostatics. PET-MAD's energies favour large dipoles more than r²SCAN's do, so it probably exaggerates differences between layers. The slab's free faces can set its gap. The melt's height is fixed by an assumed volume for each oxide, which the added thickness mostly repeats.", "note": "This is one small glass. Its step scatters from glass to glass by 0.6 to 1.2 V, depending on the layer, so only the mean of many is a prediction. A state's shares are of its weight inside VASP's PAW spheres, and another division would give other shares.", "zero_of_the_shifts": "The blank only adds HfO₂ to HfO₂, which should shift nothing, yet its vacuum step lies 0.41 ± 0.05 V from that of the stack with no layer, for an unknown cause. So the zero of these shifts is unsure by about that much, and those from the blank were mostly more negative than the measured ones. This layer's mean shift is negative from the blank and positive from the stack with no layer, so the calculation doesn't show which way it moves a threshold.", "threshold_shift_of_all_cells_V": {"mean": -0.281, "standard_error": 0.092, "cells": 128, "mean_from_the_stack_with_no_layer": 0.129}, "r2SCAN": {"vacuum_step_hafnia_less_silica_eV": -1.679, "slab_gap_eV": 2.768, "highest_filled_state_shares": {"O": 0.95, "Si": 0.01, "Hf": 0.0, "W": 0.0, "Yb": 0.04}, "lowest_empty_state_shares": {"O": 0.19, "Si": 0.0, "Hf": 0.08, "W": 0.74, "Yb": 0.0}, "threshold_shift_V": 0.631, "largest_force_left_eV_per_angstrom": 0.177, "dopants": {"W": {"effective_coordination_number": 4.59, "oxygen_bond_angstrom": 1.841, "share_of_its_oxygens_on_Si": 0.04, "share_of_its_oxygens_on_Hf": 0.61}, "Yb": {"effective_coordination_number": 5.3, "oxygen_bond_angstrom": 2.197, "share_of_its_oxygens_on_Si": 0.38, "share_of_its_oxygens_on_Hf": 0.38}}, "Si_O_Si_bridges": 42, "oxygens_on_one_Si": 12, "O_O_bonds": 0}, "structure_from_the_learned_potentials": {"cell_angstrom": [10.5, 10.5, 31.0], "elements": "O O Si O O Si O O O O Si Si O Si O O Si Si Si O Si O O O Si Si O O O O Si Si O O O O Si O O O O O Si O Si Si O Si O O O O Si O O O O O O O O Si O Si Si Si O O Si O O O O O Hf O O O O O O Hf Hf Hf Hf O Hf Hf O O O O O O O Hf O Hf O O O O O O Hf O Hf Hf O O Hf O Hf O O O O O Hf Hf Hf O O Hf O O O Hf O O O Hf Hf O O Hf O O O O Hf Hf O O W O Yb W Yb W O O O O O O W O O O Yb O O O O O O Yb O W O O Yb O W O O O O Yb O O O", "tags": "100111001101111001110010100101000110100000010100001100010110011111110101211221212111122111112222212112211222112221221111111122221112212212112222111111111111111111111111111111111111111", "positions_angstrom": [[10.292, 4.524, 11.03], [4.109, 6.675, 7.147], [1.584, 4.051, 7.671], [4.186, 2.649, 12.819], [10.208, 7.489, 15.346], [1.42, 4.498, 10.766], [2.352, 7.379, 5.394], [8.678, 5.124, 7.288], [3.998, 1.778, 10.028], [9.555, 0.59, 11.11], [1.629, 8.667, 6.115], [8.724, 3.996, 10.813], [6.94, 8.678, 20.011], [1.015, 9.528, 8.817], [6.346, 10.205, 14.96], [1.655, 8.47, 7.741], [7.398, 9.168, 8.204], [3.623, 6.446, 11.811], [10.099, 0.498, 14.965], [2.289, 3.226, 11.372], [3.836, 0.393, 5.972], [2.869, 3.189, 7.203], [8.865, 9.673, 18.682], [0.127, 3.354, 7.506], [2.178, 8.348, 18.954], [7.943, 5.652, 5.924], [7.91, 9.407, 5.104], [0.166, 8.848, 10.06], [6.96, 10.434, 7.283], [3.258, 8.02, 11.746], [5.672, 6.67, 7.567], [6.789, 10.482, 5.663], [5.194, 10.15, 5.422], [2.163, 0.029, 9.299], [3.975, 5.795, 13.231], [5.534, 3.272, 6.329], [9.509, 10.032, 9.909], [0.074, 8.82, 5.627], [6.182, 8.06, 8.263], [6.534, 6.389, 6.236], [7.602, 4.289, 5.051], [2.514, 9.981, 5.72], [3.943, 3.288, 5.973], [4.496, 9.77, 10.055], [9.007, 8.393, 5.829], [3.98, 9.446, 11.592], [3.984, 0.674, 7.578], [2.973, 6.073, 6.141], [8.116, 2.613, 6.954], [3.692, 1.853, 5.218], [1.725, 4.406, 9.211], [4.982, 6.385, 10.838], [9.042, 3.619, 7.802], [3.614, 4.779, 5.319], [7.008, 1.477, 5.018], [7.44, 5.045, 10.776], [8.846, 6.849, 5.277], [2.204, 5.796, 11.296], [8.727, 3.337, 9.343], [8.65, 8.45, 7.428], [5.913, 5.393, 8.535], [3.716, 0.442, 9.185], [4.737, 7.976, 15.36], [9.374, 1.563, 12.38], [3.94, 2.866, 11.227], [5.882, 5.193, 10.185], [0.206, 2.364, 12.857], [5.027, 3.904, 10.633], [7.038, 2.917, 5.788], [10.222, 0.042, 8.491], [1.665, 5.462, 6.892], [7.055, 0.535, 17.469], [0.391, 6.134, 25.976], [3.969, 5.995, 22.323], [2.476, 4.434, 21.889], [8.031, 7.876, 23.967], [5.311, 0.88, 24.162], [3.222, 5.034, 16.575], [8.076, 2.624, 25.921], [2.088, 3.188, 14.889], [0.386, 2.635, 25.981], [5.042, 9.676, 20.606], [2.646, 7.826, 21.829], [10.468, 6.12, 20.662], [7.77, 4.398, 21.844], [0.384, 9.637, 25.982], [6.783, 4.375, 25.548], [7.811, 8.024, 21.823], [9.102, 9.785, 22.24], [1.026, 0.876, 20.273], [10.063, 6.338, 18.594], [9.941, 8.238, 12.649], [8.031, 4.373, 23.963], [8.076, 9.621, 25.927], [5.31, 4.38, 24.158], [1.533, 7.886, 25.553], [0.061, 0.882, 24.164], [2.288, 0.581, 21.865], [2.781, 7.892, 23.966], [1.531, 2.534, 22.074], [9.018, 1.084, 20.269], [8.031, 0.872, 23.969], [5.31, 7.883, 24.16], [9.104, 6.028, 22.305], [10.19, 9.808, 20.374], [0.059, 7.885, 24.166], [4.195, 2.631, 24.448], [6.782, 7.876, 25.551], [2.972, 9.304, 19.999], [1.052, 4.374, 20.388], [1.531, 0.885, 25.556], [8.08, 6.12, 25.922], [9.446, 2.63, 24.45], [9.212, 2.726, 22.284], [5.634, 2.628, 25.976], [2.827, 9.637, 25.926], [3.939, 0.976, 20.79], [5.69, 5.433, 15.689], [9.314, 4.577, 18.027], [4.387, 6.559, 16.902], [0.003, 2.63, 20.624], [1.189, 9.351, 21.902], [7.898, 5.466, 16.94], [7.725, 0.867, 21.874], [2.782, 4.383, 23.962], [2.832, 6.135, 25.917], [2.829, 2.638, 25.924], [9.448, 6.129, 24.449], [6.524, 9.679, 22.178], [4.121, 3.054, 22.105], [7.36, 8.196, 17.007], [9.444, 9.632, 24.453], [6.78, 0.875, 25.553], [4.562, 7.668, 20.73], [5.638, 6.129, 25.972], [4.199, 6.132, 24.444], [1.368, 6.181, 22.23], [0.06, 4.38, 24.164], [9.444, 7.901, 20.628], [3.803, 9.562, 22.379], [1.536, 4.383, 25.551], [4.194, 9.632, 24.451], [5.633, 9.628, 25.979], [2.782, 0.889, 23.969], [5.175, 2.437, 20.635], [10.48, 2.806, 18.463], [10.188, 3.732, 14.51], [9.287, 7.247, 13.86], [4.082, 4.14, 14.527], [5.932, 8.727, 14.262], [9.581, 5.551, 13.444], [0.774, 9.074, 18.578], [7.443, 7.679, 14.018], [5.501, 2.951, 15.796], [8.985, 0.694, 13.706], [7.959, 9.596, 9.659], [6.931, 4.006, 16.103], [1.066, 0.19, 14.451], [0.114, 4.601, 16.441], [1.728, 7.181, 20.035], [9.076, 1.214, 17.637], [6.681, 2.602, 22.064], [6.09, 4.272, 20.516], [3.114, 0.108, 12.189], [4.597, 2.832, 19.059], [9.535, 10.05, 16.153], [5.326, 9.194, 12.612], [9.699, 8.135, 17.334], [6.658, 6.292, 21.59], [6.939, 9.432, 18.204], [2.964, 7.717, 17.713], [7.842, 3.064, 17.478], [1.764, 3.54, 16.95], [10.076, 1.954, 15.785], [5.068, 5.914, 20.423], [3.582, 4.961, 20.155], [5.151, 9.46, 18.495], [8.984, 4.412, 20.186], [7.969, 3.719, 14.718], [2.147, 1.558, 13.297], [5.388, 6.24, 18.661], [8.41, 2.819, 11.91], [6.306, 0.934, 20.261]]}, "structure_after_r2SCAN": {"cell_angstrom": [10.5, 10.5, 31.0], "elements": "O O Si O O Si O O O O Si Si O Si O O Si Si Si O Si O O O Si Si O O O O Si Si O O O O Si O O O O O Si O Si Si O Si O O O O Si O O O O O O O O Si O Si Si Si O O Si O O O O O Hf O O O O O O Hf Hf Hf Hf O Hf Hf O O O O O O O Hf O Hf O O O O O O Hf O Hf Hf O O Hf O Hf O O O O O Hf Hf Hf O O Hf O O O Hf O O O Hf Hf O O Hf O O O O Hf Hf O O W O Yb W Yb W O O O O O O W O O O Yb O O O O O O Yb O W O O Yb O W O O O O Yb O O O", "tags": "100111001101111001110010100101000110100000010100001100010110011111110101211221212111122111112222212112211222112221221111111122221112212212112222111111111111111111111111111111111111111", "positions_angstrom": [[10.304, 4.644, 10.98], [4.109, 6.675, 7.147], [1.584, 4.051, 7.671], [4.224, 2.792, 12.817], [10.318, 7.853, 15.357], [1.435, 4.618, 10.74], [2.352, 7.379, 5.394], [8.678, 5.124, 7.288], [3.891, 1.895, 10.007], [9.559, 0.736, 11.003], [1.629, 8.667, 6.115], [8.74, 4.115, 10.782], [6.77, 9.112, 19.785], [1.041, 9.534, 8.826], [6.438, 10.501, 14.711], [1.655, 8.47, 7.741], [7.398, 9.168, 8.204], [3.615, 6.591, 11.722], [10.085, 0.767, 14.895], [2.332, 3.406, 11.424], [3.836, 0.393, 5.972], [2.869, 3.189, 7.203], [8.691, 10.092, 18.515], [0.127, 3.354, 7.506], [2.048, 8.758, 18.741], [7.943, 5.652, 5.924], [7.91, 9.407, 5.104], [0.15, 8.896, 10.058], [6.96, 10.434, 7.283], [3.296, 8.169, 11.639], [5.672, 6.67, 7.567], [6.789, 10.482, 5.663], [5.194, 10.15, 5.422], [2.216, -0.015, 9.343], [3.923, 5.95, 13.155], [5.534, 3.272, 6.329], [9.524, 10.105, 9.864], [0.074, 8.82, 5.627], [6.182, 8.06, 8.263], [6.534, 6.389, 6.236], [7.602, 4.289, 5.051], [2.514, 9.981, 5.72], [3.943, 3.288, 5.973], [4.611, 9.937, 10.066], [9.007, 8.393, 5.829], [4.101, 9.556, 11.589], [3.984, 0.674, 7.578], [2.973, 6.073, 6.141], [8.116, 2.613, 6.954], [3.692, 1.853, 5.218], [1.743, 4.395, 9.204], [4.982, 6.444, 10.783], [9.042, 3.619, 7.802], [3.614, 4.779, 5.319], [7.008, 1.477, 5.018], [7.47, 5.17, 10.76], [8.846, 6.849, 5.277], [2.2, 5.964, 11.172], [8.721, 3.391, 9.346], [8.65, 8.45, 7.428], [5.913, 5.393, 8.535], [3.73, 0.516, 9.191], [4.735, 8.333, 15.245], [9.426, 1.69, 12.293], [3.96, 2.975, 11.22], [5.909, 5.254, 10.178], [0.279, 2.459, 12.771], [5.108, 3.937, 10.629], [7.038, 2.917, 5.788], [10.281, 0.076, 8.455], [1.665, 5.462, 6.892], [6.966, 1.022, 17.247], [0.239, 6.589, 25.73], [3.843, 6.447, 22.095], [2.34, 4.882, 21.663], [7.879, 8.33, 23.722], [5.159, 1.335, 23.917], [3.221, 5.31, 16.416], [7.924, 3.078, 25.676], [2.142, 3.364, 14.828], [0.234, 3.089, 25.735], [4.892, 10.124, 20.37], [2.512, 8.28, 21.613], [10.355, 6.568, 20.477], [7.666, 4.84, 21.594], [0.232, 10.092, 25.737], [6.631, 4.829, 25.303], [7.655, 8.482, 21.585], [8.956, 10.232, 21.998], [0.887, 1.292, 20.081], [10.058, 6.738, 18.432], [10.174, 8.715, 12.696], [7.879, 4.827, 23.718], [7.923, 10.075, 25.682], [5.158, 4.834, 23.913], [1.381, 8.34, 25.308], [-0.091, 1.337, 23.919], [2.161, 1.012, 21.634], [2.629, 8.346, 23.721], [1.425, 2.97, 21.836], [8.904, 1.53, 20.046], [7.879, 1.326, 23.723], [5.158, 8.338, 23.915], [8.97, 6.458, 22.08], [10.064, 10.233, 20.167], [-0.094, 8.339, 23.921], [4.043, 3.085, 24.202], [6.63, 8.33, 25.306], [2.835, 9.753, 19.769], [0.913, 4.818, 20.206], [1.379, 1.339, 25.311], [7.928, 6.574, 25.676], [9.294, 3.084, 24.205], [9.083, 3.172, 22.062], [5.482, 3.083, 25.73], [2.675, 10.091, 25.681], [3.807, 1.425, 20.571], [5.696, 5.853, 15.577], [9.369, 4.993, 17.81], [4.268, 6.919, 16.707], [-0.108, 3.061, 20.423], [1.059, 9.782, 21.679], [8.029, 5.99, 16.728], [7.596, 1.313, 21.638], [2.63, 4.838, 23.717], [2.68, 6.59, 25.672], [2.677, 3.093, 25.679], [9.296, 6.584, 24.204], [6.391, 10.133, 21.945], [3.999, 3.512, 21.883], [7.156, 8.661, 16.749], [9.292, 10.086, 24.208], [6.628, 1.33, 25.308], [4.419, 8.129, 20.513], [5.486, 6.583, 25.727], [4.047, 6.586, 24.199], [1.248, 6.621, 22.025], [-0.092, 4.834, 23.919], [9.303, 8.333, 20.415], [3.658, 10.014, 22.147], [1.384, 4.837, 25.306], [4.042, 10.087, 24.206], [5.481, 10.083, 25.734], [2.629, 1.344, 23.724], [5.054, 2.888, 20.408], [10.465, 3.188, 18.296], [10.326, 4.014, 14.319], [9.532, 7.571, 13.792], [4.104, 4.348, 14.447], [6.096, 8.915, 14.216], [10.058, 5.935, 13.309], [0.617, 9.466, 18.404], [7.654, 7.882, 13.956], [5.711, 3.329, 15.537], [9.026, 0.812, 13.598], [7.982, 9.63, 9.641], [7.034, 4.522, 15.866], [1.092, 0.432, 14.516], [0.178, 4.892, 16.264], [1.62, 7.609, 19.853], [9.005, 1.633, 17.469], [6.565, 3.048, 21.827], [5.979, 4.713, 20.283], [3.293, 0.216, 12.279], [4.481, 3.239, 18.804], [9.463, 10.391, 16.098], [5.467, 9.169, 12.524], [9.503, 8.482, 17.212], [6.538, 6.737, 21.381], [6.79, 9.914, 17.983], [2.862, 8.083, 17.537], [7.886, 3.555, 17.266], [1.796, 3.812, 16.864], [9.982, 2.277, 15.599], [4.941, 6.362, 20.232], [3.452, 5.381, 19.944], [4.998, 10.001, 18.284], [8.883, 4.829, 19.958], [8.111, 4.322, 14.476], [2.235, 1.68, 13.312], [5.269, 6.689, 18.461], [8.456, 2.96, 11.901], [6.184, 1.38, 20.033]]}, "run_times": ["melt and quench of 2 cells with the learned potential PET-MAD, 64 runs (183 atoms): 2,363 to 5,221 s each on 4 vCPUs (AMD EPYC, Intel Xeon).", "r²SCAN relaxation in VASP, 128 runs (183 atoms): 1,918 to 6,652 s each on 16 vCPUs (AMD EPYC, Intel Xeon).", "HSE06 single point in VASP, 4 runs (183 atoms): 1,917 to 3,871 s each on 16 vCPUs (AMD EPYC)."]}